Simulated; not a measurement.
{"formula": "BaMn2As2", "space_group": "I4/mmm", "property": "the band gap in LAK, TASK, mTASK or HLE17, semilocal stand-ins for a hybrid", "method": {"name": "a meta-GGA made for gaps, starting from the crystal as relaxed in r²SCAN", "program": "VASP 6.6.1", "settings": {"functional": "HLE17"}, "run_in": "HLE17", "in_general": "Each meta-GGA is self-consistent on the ground state's structure and magnetic order, without spin–orbit coupling. Against measured gaps, our mean signed errors for s–p semiconductors and for insulators over 4.5 eV were: TASK +0.1 and −0.5 eV, mTASK +0.4 and +0.5, LAK −0.2 and −2.4, HLE17 −0.3 and −1.7, and r²SCAN −0.6 and −2.5. All were low for oxides with empty d shells, and TASK averaged −0.7 in oxides and fluorides. VASP gives the levels, and our own scripts find the band edges. Any check in GPAW calls Libxc through a wrapper of our own for LAK and HLE17, and makes some of its PAW files afresh.", "caveats": ["HLE17's authors scaled its exchange and correlation empirically, partly to match semiconductors' measured band gaps, and this crystal may have been among those used."]}, "structure": {"cell": {"a": 4.162, "c": 13.491}, "sites": [["Ba", "2a", 0, 0, 0], ["Mn", "4d", 0, 0.5, 0.25], ["As", "4e", 0, 0, 0.3593]], "relaxed_in": "r²SCAN", "starting_structure": "a calculated one from the Materials Project"}, "values": {"band_gap_in_HLE17_in_eV": 1.0, "excess_of_the_least_direct_gap_over_the_band_gap_in_HLE17_in_eV": 0.15}, "notes_on_the_results": {"notes": ["Band gap in HLE17, by VASP, on the structure and in the magnetic order that r²SCAN gave: 1.00 eV, indirect, from a point near k = (0.06, 0.06, 0) to the zone-boundary point k = (0, 0, 1). The least direct gap is 1.15 eV, at the zone-boundary point k = (0, 0, 1). Here k is in the reciprocal axes of the conventional cell.", "Band gap in r²SCAN itself, by our DFT code in the ground state: 0.59 eV, indirect, from Γ to a point near k = (0, 0, 0.65).", "Moments within atomic spheres in HLE17: Mn 4.15 μB (r²SCAN has 3.94)."]}, "run_times": {"this_calculation": ["VASP, HLE17 ground state and band-edge search, including its r²SCAN start (5 atoms, 147 k-points, spin-polarised): 4.0 min on 16 vCPUs (AMD EPYC)."]}}